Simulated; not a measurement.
{"formula": "K4MnNp3S8", "space_group": "R-3m", "property": "relaxed structure and formation energy", "method": {"name": "r²SCAN+rVV10", "program": "dft", "known_error": "On compounds of Pa to Cm in our tests, with or without rVV10, it missed over 50 measured formation enthalpies by 0.07 to 0.08 eV per atom and 147 volumes by 2.2% on average."}, "notes": ["A learned potential took the relaxation's first steps, and DFT finished it. No distortion of lower symmetry was looked for, except any that an order of spins or orbitals brings, so the crystal may be unstable against one.", "The values with spin–orbit coupling rest on a further run, with no atom moved and the spins started along c. All the others leave it out. With Pa to Cm we haven't tested the coupling's effect on the formation energy against measurement, and it can differ much between functionals and between programs.", "The hull is built from a list of measured and predicted phases of these elements, in the same method. Most of those were relaxed by a learned potential and then loosely by DFT, which in a few left the potential's cell as it was.", "In our tests the cohesive energies of 22 transition metals missed by 0.4 eV per atom on average, and a compound carries its elements' errors in proportion.", "In our tests the cohesive energies of Th to Cm missed by up to 1 eV per atom.", "The states at the Fermi level are averaged over about 0.1 eV.", "A label such as K1 counts that element's sites, in the structure's order.", "Our list of phases has no other structure of this formula, so none was compared.", "A partly filled 5f shell has several states in r²SCAN, and a calculation can end in one that is up to 0.1 eV per atom above the lowest, with another gap and another ranking of the magnetic orders.", "The moments on neptunium are the spins alone, without the orbital moment, which opposes the spin and is usually as large or larger. The real moments on neptunium, and their order, may be quite different, or they may vanish.", "Neptunium has no stable isotope, so this crystal is radioactive.", "Without a U, r²SCAN+rVV10 can turn an insulating sulfide or selenide with moments into a metal, as r²SCAN did GaV₄S₈ in our tests, though most such metals had no gap in HSE06 either.", "r²SCAN+rVV10 can give a metal moments that are too large, or that the real one lacks, and can choose the wrong order."], "caution": "Some of these results are doubtful; see the notes after them.", "values": {"formation_energy_eV_per_atom": -1.758, "energy_above_hull_meV_per_atom": 19, "cohesive_energy_eV_per_atom": 4.67, "band_gap_eV": 0.0, "states_at_fermi_level_per_eV_per_atom": 0.19, "unenhanced_sommerfeld_coefficient_mJ_per_K2_per_mol_of_atoms": 0.45, "density_g_per_cm3": 4.78, "volume_Å3_per_atom": 25.6, "magnetic_order": "ferrimagnetic", "kind_of_order_is_decided_in_this_method": false, "net_moment_μB_per_formula_unit": 6.0, "formation_energy_with_spin_orbit_eV_per_atom": -1.737, "band_gap_with_spin_orbit_eV": 0.0, "states_at_fermi_level_with_spin_orbit_per_eV_per_atom": 0.18, "dimensions_of_bonding": 3, "is_polar": false, "nearest_neighbours_Å": {"Mn–S": 2.73, "Np–S": 2.77, "K–S": 3.15}, "neighbours": {"K1": "6 S at 3.20 Å [KS₆ octahedron, angles 79 to 101°]", "K2": "6 S (2 at 3.15 and 4 at 3.16 Å) [KS₆ octahedron, angles 78 to 102°]", "Mn": "6 S at 2.73 Å [MnS₆ octahedron, angles 87 to 93°]", "Np": "6 S (4 at 2.77 and 2 at 2.78 Å) [NpS₆ octahedron, angles 85 to 95°]", "S1": "3 Np at 2.78 Å and 3 K at 3.15 Å", "S2": "1 Mn at 2.73 Å, 2 Np at 2.77 Å and 3 K (2 at 3.16 and 1 at 3.20 Å)"}, "lowest_mixture_of_other_formulas": [{"formula": "KNpS2", "space_group": "R-3m", "share_of_atoms": 0.417, "formation_energy_eV_per_atom": -1.941, "structure_is_from": "Alexandria"}, {"formula": "K2NpS3", "space_group": "C2/m", "share_of_atoms": 0.312, "formation_energy_eV_per_atom": -1.769, "structure_is_from": "Alexandria"}, {"formula": "K2Mn3S4", "space_group": "P2/c", "share_of_atoms": 0.188, "formation_energy_eV_per_atom": -1.298, "structure_is_from": "the Materials Project"}, {"formula": "Np3S5", "space_group": "Pnma", "share_of_atoms": 0.083, "formation_energy_eV_per_atom": -2.07, "structure_is_from": "the Materials Project"}], "energy_above_that_mixture_meV_per_atom": 19}, "structure": {"cell": {"a": 8.054, "c": 21.878}, "sites": [["K", "3a", 0, 0, 0], ["K", "9e", 0.5, 0, 0], ["Mn", "3b", 0, 0, 0.5], ["Np", "9d", 0.5, 0, 0.5], ["S", "6c", 0, 0, 0.236], ["S", "18h", 0.1643, 0.8357, 0.5678]], "relaxed_in": "r²SCAN+rVV10", "before_relaxation": {"source": "a calculated one from the Alexandria database", "space_group": "R-3m", "cell": {"a": 8.062, "c": 21.981}, "sites": [["K", "3a", 0, 0, 0], ["K", "9e", 0.5, 0, 0], ["Mn", "3b", 0, 0, 0.5], ["Np", "9d", 0.5, 0, 0.5], ["S", "6c", 0, 0, 0.2338], ["S", "18h", 0.1632, 0.8368, 0.5653]]}}, "notes_on_the_results": {"notes": ["Through its 6 S, Mn shares edges with 6 Np. Through its 6 S, Np shares edges with 2 Mn and 4 Np. That count leaves out K.", "The formation energy is relative to bcc K, antiferromagnetic δ-Mn (lower in r²SCAN+rVV10 than its usual form), α-Np and orthorhombic S₈.", "The magnetic order is undecided, since the lowest states are too close to rank with confidence.", "The Mn ions lie on a symmetry axis and, by a rough count from the net moment, may have their d level partly filled, and no run started from a Jahn–Teller distortion that alternates from ion to ion. So r²SCAN+rVV10 could have missed a gap that needs such a distortion, or an order of the orbitals or charges.", "Its Fermi level lies about 0.3 eV below a gap of about 0.6 eV, with 1 hole between them for every 16 atoms. r²SCAN puts the filled 5f levels of neptunium too high and the empty ones too low, which can close a gap, and then makes its magnetic order unreliable."]}, "run_times": {"relaxation_and_ground_state": ["The learned potential PET-OMat, first guess at the structure, which DFT may not use (16 atoms): 6 s on 4 vCPUs (Intel Xeon).", "r²SCAN+rVV10 single point (16 atoms, 3×3×3 k-mesh, spin-polarised): 1.8 min on 4 vCPUs (Intel Xeon).", "r²SCAN+rVV10 single point, 13 runs (spin-polarised): from 38 s (16 atoms, 108 k-points, light settings) to 5.5 min (32 atoms, 392 k-points) on 16 vCPUs, summing to 26 min.", "r²SCAN+rVV10 relaxation, 3 runs (16 atoms, spin-polarised): from 2.2 min (675 k-points, 4 steps) to 8.4 min (784 k-points, 4 steps) on 16 vCPUs, summing to 14 min.", "r²SCAN+rVV10 single point with band energies, 2 runs (16 atoms, 784 k-points, spin-polarised): 83 s (bands at 19 k-points) and 90 s (bands at 65 k-points) on 16 vCPUs (AMD EPYC).", "r²SCAN+rVV10 single point with density of states (16 atoms, 4×4×4 k-mesh, 8×8×8 k-mesh for the density of states, spin-polarised): 68 s on 16 vCPUs (Intel Xeon).", "r²SCAN+rVV10+SOC single point with density of states (16 atoms, 4×4×4 k-mesh, 8×8×8 k-mesh for the density of states): 2.8 min on 16 vCPUs (AMD EPYC).", "Together these used 13 vCPU-hours."]}}